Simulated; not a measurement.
{"formula": "B4C", "space_group": "R-3m", "property": "sound speeds, the Debye temperature, and rough estimates of the thermal conductivity", "method": {"name": "Christoffel's equation for sound, starting from the crystal as relaxed in r²SCAN", "program": "VASP 6.6.1", "run_in": "r²SCAN", "by_quantity": ["Debye temperature, longitudinal speed of sound, transverse speed of sound: r²SCAN, from the elastic constants"], "in_general": "The elastic constants, from strained cells in the ground state's own method, give the speeds and the Debye temperature. Cahill's model gives the conductivity of a glass, and Slack's formula a rough one for the crystal, with no scattering calculated and the anharmonicity guessed from Poisson's ratio. In our test on 51 measured crystals, with r²SCAN's elastic constants, Slack's was typically off by a factor of 2.6, either way. The ground state's own program gives the stresses. Our own scripts fit the elastic constants to them, and apply the published formulas.", "caveats": ["This is the ideal B₁₂(CCC) structure that was first published. Real boron carbide has mostly B₁₁C icosahedra and C–B–C chains, and a model of that is calculated apart."]}, "values": {"longitudinal_sound_speed_of_a_polycrystal_in_km/s": 13.95, "shear_sound_speed_of_a_polycrystal_in_km/s": 8.71, "Debye_mean_of_the_sound_speeds_in_km/s": 9.56, "highest_sound_speed_in_any_direction_in_km/s": 14.82, "lowest_sound_speed_in_any_direction_in_km/s": 7.74, "acoustic_impedance_of_a_polycrystal_in_MRayl": 34.7, "Debye_temperature_from_the_elastic_constants_in_K": 1462, "least_lattice_thermal_conductivity_at_300_K_by_Cahill's_model_in_W/(m_K)": 1.87, "lattice_thermal_conductivity_at_300_K_by_Slack's_formula_in_W/(m_K)": 82.7}, "structure": {"cell": {"a": 5.632, "c": 12.07}, "sites": [["B", "18h", 0.108, 0.892, 0.3861], ["B", "18h", 0.166, 0.834, 0.1404], ["C", "3a", 0, 0, 0], ["C", "6c", 0, 0, 0.1098]], "relaxed_in": "r²SCAN", "starting_structure": "a calculated one from the Materials Project"}, "notes_on_the_results": {"notes": ["Sound, from the elastic constants by VASP's r²SCAN: in a polycrystal 13.95 km/s lengthwise and 8.71 in shear, from a bulk modulus of 233 GPa, a shear modulus of 189 GPa and a density of 2.49 g/cm³. Its acoustic impedance is 34.7 MRayl.", "The three waves' speeds in km/s are 14.49, 9.22 and 7.74 along a; 14.82, 7.88 and 7.88 along c. Over all directions they range from 7.74 to 14.82.", "Debye temperature: 1462 K, from a mean speed of 9.56 km/s, which is over the single crystal's directions and weights the slowest waves most.", "Cahill's model gives 1.87 W/(m K) at 300 K for the conductivity that its lattice would have as a glass, which is roughly the least that it could have.", "Slack's formula gives 83 W/(m K) at 300 K, for 15 atoms in the primitive cell and a Grüneisen parameter of 1.22, which is only guessed from Poisson's ratio, 0.18. No scattering of phonons was calculated."]}, "run_times": {"this_calculation": ["The learned potential PET-OMat, finite-difference Hessian to precondition DFT's relaxation, 5 runs (15 atoms): 10 to 11 s each on 4 vCPUs (AMD EPYC), summing to 51 s.", "VASP, r²SCAN relaxation in a fixed cell for the elastic constants, 4 runs (15 atoms, 175 k-points): from 88 s (3 steps) to 2.0 min (4 steps) on 16 vCPUs (AMD EPYC), summing to 6.8 min.", "VASP, r²SCAN relaxation in a fixed cell for the elastic constants (15 atoms, 175 k-points, 2 steps): 88 s on 4 vCPUs (AMD EPYC).", "Together these used 2.0 vCPU-hours."]}}